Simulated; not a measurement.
{"formula": "Ba5Sb3", "space_group": "P6_3/mcm", "property": "refractive index and optical absorption", "method": {"name": "r²SCAN+rVV10 by independent particles, moved to HSE06's gap, without excitons, local fields, phonons or spin–orbit coupling", "program": "dft", "known_error": "We have no test on magnets, and in our tests on 54 other crystals with direct gaps over 1.2 eV, it missed the refractive index measured below the gap by 3% on average."}, "notes": ["In a magnet one shift for all transitions is crude, and those within an ion's own shell, which colour many such crystals, are missing. If p, d or f levels of Sb form a band edge, spin–orbit coupling mixes them, which can shrink the spread between polarisations.", "Spin–orbit coupling, which is left out, may change the gap and this spectrum.", "The onsets share the error of HSE06's gap. We have no test on such magnets, and in our tests on 44 magnetic insulators of 3d metals HSE06 missed the measured gap by 0.7 eV on average.", "The remaining notes are on the crystal's structure and ground state.", "r²SCAN+rVV10 can choose the wrong magnetic order, or give one to a crystal that really has none."], "caution": "The crystal's structure or ground state is in some doubt; see the notes after the results.", "values": {"refractive_index_at_long_wavelengths": 3.28, "electronic_permittivity": 10.8, "refractive_index_at_589_nm": 3.79, "refractive_index_at_589_nm_by_polarisation": {"across c": 3.92, "along c": 3.54}, "birefringence_at_long_wavelengths": 0.037, "birefringence_at_589_nm": 0.385, "abbe_number": null, "onset_of_direct_absorption_at_1_per_μm_eV": 0.74, "onset_above_band_gap_eV": 0.42, "onset_of_direct_absorption_at_10_per_μm_eV": 1.59, "direct_absorption_at_589_nm_per_μm": 32, "efficiency_of_an_ideal_solar_cell_0.5_μm_thick_by_direct_absorption_percent": 5.4}, "structure": {"cell": {"a": 10.052, "c": 7.751}, "sites": [["Ba", "4d", "1/3", "2/3", 0], ["Ba", "6g", 0.2559, 0, 0.25], ["Sb", "6g", 0.6096, 0, 0.25]], "relaxed_in": "r²SCAN+rVV10", "starting_structure": "a calculated one from the Materials Project"}, "ground_state": {"method": "r²SCAN+rVV10", "program": "dft", "energy_above_hull_meV_per_atom": 0, "magnetic_order": "ferromagnetic", "kind_of_order_is_decided_in_this_method": false}, "notes_on_the_results": {"notes": ["Every transition is moved up by 0.12 eV, which makes the least direct gap 0.54 eV, as in HSE06. The band gap in HSE06 is 0.33 eV, and without a phonon or the flip of a spin nothing is absorbed between the two.", "The transition across r²SCAN+rVV10's least direct gap, at Γ, is allowed: its Kane energy 2|p|²/m is 1.51 eV, as a mean over polarisations (0.00 across c and 4.5 along c).", "Some polarisation reaches 1 per μm at 0.57 eV, and at 0.80 eV all of them do, a spread of 0.23 eV. By axis, it is first reached at 0.80 eV across c and 0.57 eV along c.", "Up to 8 eV, the mean ε₂, smoothed, has peaks of 12 at 2.3 eV and 10 at 3.2 eV.", "Light of 589 nm lies above the direct gap, so the index there is the real part of a complex one, which we haven't tested and which can change fast with the wavelength. The mean index doesn't rise from 656 nm to 486, where it is 3.90 and 2.80, so it has no Abbe number.", "Sunlight (AM1.5G) offers 68.4 mA/cm² above the band gap of 0.33 eV, of which a film 500 nm thick on a mirror, with no reflection at its front, absorbs 59.5 by direct transitions. With only the radiative loss of a perfect absorber with that gap, a film's efficiency would be 5.4%.", "The remaining notes are on the crystal's structure and ground state.", "In r²SCAN+rVV10, a gap as narrow as this crystal's is often half the real one, or less."]}, "run_times": {"this_property": ["HSE06 single point with band energies, 2 runs (16 atoms, 12 k-points, spin-polarised): 36 s (bands at 2 k-points) and 60 s (bands at 3 k-points) on 16 vCPUs (AMD EPYC).", "r²SCAN+rVV10 single point with independent-particle optics, 2 runs (16 atoms, 80 k-points, spin-polarised): 42 s (1 k-point for the optics, 73 empty bands) and 20 min (162 empty bands) on 16 vCPUs (AMD EPYC).", "Together these used 5.9 vCPU-hours."]}}